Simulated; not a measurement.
{"material": "amorphous Si₆₀Mg₂₁Ti₁₂B₇ oxide", "family": "silicate glasses and oxynitrides", "design": {"base": "Si", "second": "Ti", "second_percent": 12, "third": "B", "third_percent": 7, "fourth": "Mg", "fourth_percent": 21, "nitrogen": 0}, "nominal_atomic_percent": {"B": 2.54, "Mg": 7.62, "O": 63.7, "Si": 21.78, "Ti": 4.36}, "method": "One cell of this glass, which learned potentials quenched from the melt and DFT then relaxed. One cell's values scatter about the glass's. Springs kept the hot anions from pairing. So fast a quench leaves more disorder than a real glass has, and the composition may really crystallise or unmix. VASP then calculated the cells in r²SCAN+rVV10 at one k-point, without spin. A cell counts as relaxed if no force is over 0.15 eV/Å. A learned potential proposes how the ions follow a strain or a field, and directions in which it slides are pinned. That can leave one cell's modulus a fifth too high. The moduli are Voigt's averages, an upper bound. Neighbours are counted within 1.32 times the cation's usual distance to its three nearest anions, and their means are over the cations. The mean bond length averages each kind of bond's median. The formation energy is from the elements' crystals and molecules, whose runs had their own cutoff and k-meshes, with no correction. The electrons' responses are plain r²SCAN's. The spectrum is of independent electrons on a finer mesh, with the empty bands raised by HSE06's shift. Tauc's line is fitted where α is 30,000 to 100,000 per cm, and no gap is given where it ends well below the cells' lowest transitions. The index is at 633 nm, from ε∞ in a finite field, with that spectrum's dispersion.", "check_against_measurements": {"summary": "Against measurements on dense films and bulk glasses of oxides and oxynitrides, this method's mean error, and its root-mean-square error in a change, were: density 1% low and 5% (45 cases); Young's modulus 18% low and 21% (29 cases); index 1% high and 3% (34 cases); dielectric constant κ 3% low and 37% (76 cases); Tauc gap 13% low and 23% (31 cases, and 1 with no value). Over amorphous materials of all sorts, they were 1% high and 2% for 50 bond lengths, and 1% high and 13% for 53 coordination numbers. No formation energy or thermal conductivity was compared.", "properties": {"density": {"bar": "met", "least_change_taken_as_resolved": "12%"}, "Young's modulus": {"bar": "missed, with an error in a change of 21% (23% among films), against a bar of 11% and 64% for predicting no change", "least_change_taken_as_resolved": "26%"}, "refractive index": {"bar": "missed, with an error in a change of 4.1% among films, against a bar of 3.5% and 19% for predicting no change", "least_change_taken_as_resolved": "7%"}, "dielectric constant κ": {"bar": "missed, with an error in a change of 37% (45% among films), against a bar of 15% and 90% for predicting no change", "least_change_taken_as_resolved": "57%"}, "Tauc gap": {"bar": "missed, with an error in a change of 23%, against a bar of 9% and 39% for predicting no change", "least_change_taken_as_resolved": "26%"}, "mean bond length": {"bar": "missed, with an error in a change of 2.7% among films, against a bar of 2% and 22% for predicting no change", "least_change_taken_as_resolved": "4%"}, "mean coordination number": {"bar": "missed, with an error in a change of 13% (15% among films), against a bar of 10% and 69% for predicting no change", "least_change_taken_as_resolved": "17%"}}}, "atoms_in_the_cell": {"B": 2, "Mg": 8, "O": 65, "Si": 22, "Ti": 5}, "density_g_per_cm3": 2.536, "youngs_modulus_gpa": 73.991, "mean_coordination": 4.27, "mean_bond_length_angstrom": 1.754, "formation_energy_ev_per_atom": -2.967, "bulk_modulus_gpa": 52.969, "shear_modulus_gpa": 29.195, "failures": [], "structure_from_the_learned_potential": {"cubic_cell_side_angstrom": 11.151, "positions_angstrom": {"B": [[3.651, 6.572, 6.533], [7.582, 4.837, 5.388]], "Mg": [[5.556, 3.904, 6.408], [1.829, 5.615, 8.623], [4.894, 5.687, 4.061], [1.186, 10.966, 8.102], [2.015, 5.962, 2.277], [10.133, 6.103, 1.267], [6.849, 2.45, 2.393], [1.873, 8.108, 6.078]], "O": [[5.58, 1.632, 6.366], [2.345, 1.237, 3.383], [7.263, 2.923, 10.424], [2.338, 3.103, 1.258], [0.565, 2.619, 4.625], [0.836, 9.463, 5.085], [0.447, 4.873, 1.616], [2.399, 6.956, 0.552], [6.864, 8.251, 9.564], [1.518, 3.226, 6.841], [9.178, 5.47, 10.78], [2.611, 3.849, 9.149], [0.339, 7.327, 1.912], [3.955, 0.001, 1.733], [4.871, 7.854, 0.241], [6.763, 9.674, 0.621], [7.034, 1.926, 4.205], [7.295, 7.054, 0.691], [7.743, 8.837, 7.155], [6.455, 4.633, 4.707], [0.084, 6.011, 9.133], [6.217, 5.461, 9.944], [5.661, 1.218, 8.989], [1.691, 9.256, 2.0], [4.68, 10.48, 7.373], [8.024, 1.974, 8.088], [11.125, 8.454, 10.958], [9.319, 10.221, 0.512], [0.42, 0.646, 6.344], [0.2, 2.863, 10.914], [3.643, 4.898, 2.669], [9.996, 2.763, 6.561], [2.354, 6.416, 6.94], [3.476, 6.264, 9.598], [4.591, 3.906, 0.253], [9.325, 9.1, 9.201], [5.055, 3.853, 8.243], [7.142, 4.641, 1.637], [9.515, 10.241, 5.741], [10.481, 7.43, 4.348], [4.119, 8.6, 9.14], [8.679, 6.495, 2.713], [5.984, 6.795, 3.007], [0.027, 2.364, 2.242], [7.658, 4.033, 6.549], [4.065, 7.964, 6.524], [4.784, 0.468, 4.198], [2.078, 7.243, 4.043], [7.793, 0.34, 10.111], [8.575, 5.754, 5.2], [8.716, 6.705, 8.442], [3.347, 1.558, 7.72], [9.298, 4.204, 8.62], [2.221, 9.484, 7.483], [8.045, 8.338, 4.622], [4.623, 2.444, 2.454], [10.993, 0.262, 3.789], [7.527, 0.926, 1.516], [0.954, 0.316, 1.006], [4.422, 5.625, 5.973], [2.426, 9.036, 10.811], [11.09, 10.816, 9.692], [6.928, 10.649, 5.409], [2.569, 0.591, 10.364], [1.006, 1.694, 8.675]], "Si": [[8.765, 3.254, 7.461], [7.817, 10.923, 0.5], [3.541, 7.714, 10.459], [7.165, 1.638, 9.426], [7.124, 6.26, 2.108], [8.944, 7.034, 4.271], [10.963, 10.7, 5.235], [0.745, 1.564, 3.412], [8.14, 8.208, 8.587], [9.719, 5.662, 9.206], [10.195, 9.661, 10.423], [6.176, 0.876, 4.979], [3.811, 3.664, 1.633], [0.333, 2.348, 6.171], [8.036, 9.531, 5.727], [3.804, 9.139, 7.687], [4.827, 0.916, 7.653], [3.907, 1.019, 2.975], [2.226, 2.635, 8.193], [1.295, 8.19, 0.761], [6.413, 8.243, 11.121], [0.726, 3.372, 1.194]], "Ti": [[7.41, 4.673, 10.887], [4.48, 4.63, 9.665], [0.804, 8.276, 3.5], [0.809, 1.158, 10.535], [2.551, 10.661, 0.708]]}}, "structure_relaxed_by_dft": {"cubic_cell_side_angstrom": 11.143, "positions_angstrom": {"B": [[3.641, 6.524, 6.494], [7.614, 4.826, 5.401]], "Mg": [[5.565, 3.875, 6.392], [1.876, 5.583, 8.614], [4.899, 5.623, 4.029], [1.42, 11.015, 8.21], [1.996, 6.008, 2.29], [10.134, 6.113, 1.333], [6.889, 2.477, 2.345], [1.827, 8.081, 6.072]], "O": [[5.556, 1.609, 6.352], [2.294, 1.368, 3.493], [7.153, 2.793, 10.436], [2.31, 3.08, 1.212], [0.338, 2.645, 4.723], [0.812, 9.471, 5.111], [0.462, 4.889, 1.638], [2.4, 6.953, 0.527], [6.865, 8.278, 9.569], [1.671, 3.183, 6.766], [9.262, 5.601, 10.807], [2.687, 3.84, 9.138], [0.348, 7.369, 1.885], [3.844, 0.126, 1.714], [4.897, 7.842, 0.242], [6.747, 9.695, 0.663], [6.983, 1.94, 4.17], [7.359, 7.121, 0.706], [7.689, 8.844, 7.131], [6.481, 4.627, 4.724], [0.051, 5.796, 8.9], [6.305, 5.41, 9.986], [5.649, 1.093, 8.971], [1.651, 9.315, 1.948], [4.695, 10.411, 7.293], [8.005, 1.914, 8.094], [0.03, 8.458, 10.851], [9.339, 10.151, 0.512], [0.396, 0.662, 6.41], [0.096, 2.883, 10.941], [3.578, 4.907, 2.663], [10.115, 2.944, 6.899], [2.345, 6.394, 6.924], [3.526, 6.237, 9.594], [4.568, 3.929, 0.262], [9.327, 9.097, 9.143], [5.128, 3.799, 8.248], [7.268, 4.592, 1.51], [9.477, 10.243, 5.75], [10.482, 7.442, 4.306], [4.142, 8.566, 9.109], [8.681, 6.44, 2.722], [5.98, 6.662, 2.921], [0.005, 2.408, 2.295], [7.693, 4.0, 6.555], [4.082, 7.905, 6.49], [4.723, 0.481, 4.188], [2.066, 7.317, 4.022], [7.819, 0.256, 10.101], [8.602, 5.757, 5.229], [8.706, 6.726, 8.405], [3.323, 1.441, 7.764], [8.91, 4.228, 8.878], [2.238, 9.443, 7.476], [8.037, 8.322, 4.6], [4.583, 2.493, 2.479], [10.976, 0.275, 3.831], [7.618, 0.943, 1.513], [0.968, 0.432, 0.982], [4.389, 5.553, 5.938], [2.472, 9.034, 10.794], [11.037, 10.857, 9.651], [6.898, 10.635, 5.349], [2.46, 0.492, 10.191], [0.984, 1.797, 8.652]], "Si": [[8.709, 3.261, 7.582], [7.852, 10.893, 0.525], [3.573, 7.702, 10.447], [7.14, 1.526, 9.419], [7.158, 6.195, 2.028], [8.943, 7.018, 4.26], [10.938, 10.717, 5.291], [0.674, 1.634, 3.507], [8.112, 8.226, 8.56], [9.674, 5.684, 9.207], [10.19, 9.651, 10.367], [6.139, 0.872, 4.939], [3.765, 3.679, 1.625], [0.339, 2.37, 6.294], [8.004, 9.524, 5.699], [3.823, 9.078, 7.645], [4.826, 0.844, 7.62], [3.831, 1.094, 3.003], [2.289, 2.638, 8.178], [1.307, 8.206, 0.723], [6.436, 8.259, 11.136], [0.701, 3.378, 1.212]], "Ti": [[7.577, 4.532, 10.732], [4.56, 4.623, 9.663], [0.788, 8.348, 3.478], [0.713, 1.201, 10.484], [2.515, 10.705, 0.642]]}}, "run_times": ["melt and quench on the learned potential PET-MAD-S 1.6 (with VASP's single points, to correct its pressure), 6 runs (97 to 102 atoms): 6,916 to 9,325 s each on 4 vCPUs (AMD EPYC).", "r²SCAN+rVV10 relaxation in VASP, 6 runs (97 to 102 atoms): 204 to 2,173 s each on 16 vCPUs (AMD EPYC, Intel Xeon).", "r²SCAN response to a field in VASP, 4 runs (97 to 99 atoms): 732 to 3,331 s each on 16 vCPUs (AMD EPYC, Intel Xeon).", "r²SCAN+rVV10 force constants in VASP, 4 runs (97 to 99 atoms): 486 to 1,079 s each on 16 vCPUs (AMD EPYC, Intel Xeon).", "r²SCAN+rVV10 elastic constants in VASP, 6 runs (97 to 102 atoms): 813 to 2,807 s each on 16 vCPUs (AMD EPYC, Intel Xeon).", "HSE06 levels in VASP, 4 runs (97 to 99 atoms): 111 to 194 s each on 16 vCPUs (AMD EPYC, Intel Xeon).", "r²SCAN optical spectrum in VASP, 4 runs (97 to 99 atoms): 344 to 688 s each on 16 vCPUs (AMD EPYC, Intel Xeon).", "r²SCAN response to a field in VASP (again, by damped steps, as the Born charges had missed their sum rule), 3 runs (97 to 99 atoms): 2,098 to 3,444 s each on 16 vCPUs (AMD EPYC)."]}